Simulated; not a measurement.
{"material": "amorphous Ge₃₄As₂₁Se₄₅", "nominal_atomic_percent": {"As": 21.0, "Ge": 34.0, "Se": 45.0}, "how_its_cells_were_made": "A learned potential (a NEP) cooled 6 melts of about 100 atoms (starting temperature 1200 K) at 0.7 K/ps, under 0.3 GPa, and another, PET-MAD, annealed them. VASP, in r²SCAN+rVV10 without spin, then relaxed each glass's atoms and volume at 0 K. The melts were cooled under a load, which was chosen to bring six trial glasses near their measured densities. So fast a quench leaves more disorder than a real glass has, and the composition may really crystallise or unmix.", "cell": "Number 1 of 6. One cell's values scatter about the glass's.", "atoms_in_the_cell": {"As": 20, "Ge": 33, "Se": 44}, "structure": {"method": "A learned potential's quench, last relaxed in r²SCAN+rVV10 by our DFT code.", "cubic_cell_side_angstrom": 13.96, "positions_angstrom": {"As": [[12.85, 8.52, 6.11], [12.5, 0.32, 0.12], [4.08, 8.61, 11.63], [7.14, 7.53, 8.46], [6.5, 6.73, 6.2], [8.6, 3.52, 7.88], [9.3, 8.23, 7.61], [3.41, 10.28, 13.3], [1.2, 2.85, 1.62], [1.65, 10.3, 9.66], [4.39, 2.68, 0.06], [6.39, 1.2, 13.44], [3.89, 2.41, 9.24], [5.37, 10.26, 10.26], [8.14, 3.02, 13.43], [4.22, 1.51, 6.96], [1.37, 6.56, 3.73], [10.38, 13.88, 1.39], [13.06, 4.12, 12.4], [6.13, 0.18, 7.84]], "Ge": [[5.8, 7.82, 13.39], [6.39, 1.02, 1.99], [1.11, 8.6, 5.12], [11.81, 9.13, 3.93], [12.24, 11.23, 11.6], [10.23, 0.37, 8.66], [8.87, 9.79, 5.73], [12.83, 2.24, 7.11], [4.04, 6.83, 6.61], [8.05, 7.96, 1.88], [8.19, 5.44, 9.49], [13.78, 12.1, 4.86], [5.11, 4.49, 9.13], [6.28, 12.38, 4.61], [2.02, 4.83, 0.32], [10.48, 8.62, 13.46], [12.98, 2.71, 0.48], [9.67, 9.92, 9.33], [1.65, 3.3, 8.76], [1.06, 5.59, 7.69], [10.91, 0.51, 12.24], [6.49, 4.47, 7.11], [7.24, 9.86, 12.97], [10.32, 11.92, 6.13], [9.5, 2.21, 1.33], [13.16, 4.58, 6.3], [12.52, 10.73, 7.21], [1.07, 3.09, 11.22], [2.36, 1.26, 0.08], [11.7, 5.23, 9.08], [3.15, 8.05, 2.19], [2.93, 13.75, 3.19], [13.91, 10.35, 1.43]], "Se": [[12.75, 8.2, 1.98], [9.35, 6.63, 0.3], [11.39, 0.51, 6.36], [7.48, 0.07, 5.83], [12.03, 2.87, 9.35], [0.73, 11.26, 11.68], [7.35, 1.76, 9.18], [12.05, 13.53, 10.35], [10.97, 5.47, 6.84], [4.96, 9.6, 1.18], [12.04, 9.74, 9.57], [13.66, 6.37, 9.6], [3.93, 5.96, 1.13], [1.37, 10.51, 3.59], [8.85, 10.18, 0.85], [6.21, 11.79, 11.98], [0.74, 0.31, 3.96], [9.75, 2.53, 11.68], [2.72, 13.0, 0.95], [1.3, 0.81, 11.95], [9.29, 13.09, 13.33], [4.28, 1.77, 2.94], [3.91, 12.38, 4.88], [6.89, 12.69, 2.34], [3.56, 11.76, 9.6], [10.15, 5.98, 10.7], [3.74, 6.44, 8.99], [0.14, 6.0, 13.41], [8.96, 12.02, 8.48], [13.32, 5.16, 4.02], [6.53, 10.09, 5.19], [5.34, 3.13, 5.6], [0.91, 1.25, 7.8], [11.29, 3.66, 1.89], [7.89, 2.51, 3.08], [6.5, 4.84, 11.06], [3.02, 8.98, 6.49], [3.08, 5.37, 4.93], [8.74, 8.88, 11.3], [11.59, 11.49, 3.57], [1.66, 8.81, 0.26], [3.16, 4.09, 12.22], [9.65, 8.11, 4.05], [0.7, 11.65, 7.84]]}}, "density": {"method": "The volume that VASP's r²SCAN+rVV10 gave after the learned potential's quench.", "known_error": "It was about 4% under the measured density in 32 chalcogenide glasses and films.", "g_per_cm3": 4.5}, "thermal_conductivity": {"method": "Calculated by the harmonic theory of Allen and Feldman, in r²SCAN+rVV10 without spin, by our plane-wave PAW DFT code. That relaxed the cell's atoms again at its volume, to 0.003 eV/Å, and found its force constants by perturbation theory, at 300 eV and Γ. They were interpolated to 4×4×4 wavevectors, with the long-ranged forces of the Born charges. A mode's diffusivity sums its couplings to the others by the heat flux, and we gave that sum's delta function a Gaussian's standard deviation of 0.44 meV, which is four spacings of the lower half of the modes. The modes have Bose–Einstein statistics, and the structure is frozen at every temperature. Anharmonicity, the long free paths of sound waves, any electrons' heat and a film's interfaces are left out.", "known_error": "It usually reads low, and it failed its check on changes. For about 35 chalcogenide glasses and films at room temperature, it gave a median of about 0.75 of the measured value, and 0.6 to 1.15 for eight in ten. Most bulk selenides read about 0.7, as did Ge₂Sb₂Te₅, the best-measured film, while one laboratory's films and two Te-rich glasses mostly read high. It followed the changes among bulk Ge–Ga–Se glasses, but among like tellurides it did worse than assuming none. Other temperatures are unchecked, and many such glasses soften or crystallise below 600 K.", "at_300_k_w_per_m_k": 0.16, "along_x_y_and_z_at_300_k_w_per_m_k": [0.208, 0.13, 0.143], "by_temperature_w_per_m_k": {"100 K": 0.142, "150 K": 0.152, "200 K": 0.157, "250 K": 0.159, "300 K": 0.16, "400 K": 0.162, "500 K": 0.162, "600 K": 0.163}}, "dielectric_response": {"method": "Perturbation theory in r²SCAN+rVV10 by our DFT code, on one shifted k-point, with the ions' part from the harmonic modes at Γ. One soft mode can dominate that part in a cell.", "known_error": "These weren't checked against measurements, and defect levels in a quenched cell's gap can inflate them. In 99 chalcogenide cells the electronic constant was a median 6% above that of a method in VASP, and the static one 9%. In this cell, the program warned that the k-points may be too few for this response.", "electronic_dielectric_constant": 9.11, "static_dielectric_constant": 14.6, "mean_born_charges_e": {"As": 0.28, "Ge": 1.96, "Se": -1.6}}, "run_times": ["r²SCAN+rVV10 relaxation, perturbation theory with a field and Allen–Feldman sums in our DFT code (97 atoms): 1,000 s on 16 vCPUs (AMD EPYC)."]}